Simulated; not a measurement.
{"formula": "Mg2Si2AsP3", "space_group": "C2", "property": "point defect", "of": {"defect": "O on As's site"}, "method": {"name": "HSE06 supercell at one k-point, with the atoms held where r²SCAN left them after a search in PBEsol, and corrected for its size", "program": "VASP 6.6.1, with our DFT code for the band gap and the permittivities, and pydefect 0.10.1 for the correction", "known_error": "Twenty donors' levels were 0.13 eV from measured ones on average, but the eight deeper than 0.1 eV were 0.3 off and the worst 1.2."}, "notes": ["Charges from +1 to −1 were calculated, in a supercell of 48 atoms whose images lie 10.5 Å apart. There, at one mean-value k-point, away from Γ, VASP relaxed nine defect structures with PBEsol, and then, with r²SCAN, the best at each charge that the defect held. A relaxation stops, often at its first step in the second functional, once it is predicted to gain under 4 meV more in the first or 8 meV in the second, and that gain is counted. One that runs out of steps may have up to 50 meV left. The size correction (after Kumagai and Oba) uses a static permittivity of 10.2 to 10.6 by axis.", "Only the nearest neighbours are listed, so longer bonds may be left out.", "The remaining notes are on the crystal's structure and ground state.", "The gap in r²SCAN is typically 20 to 30% too narrow, by our tests."], "structure": {"cell": {"a": 11.771, "b": 5.752, "c": 5.788, "beta": 118.86}, "sites": [["Mg", "4c", 0.129, 0, 0.8723], ["Si", "4c", 0.127, 0.512, 0.3821], ["As", "2a", 0, 0.2937, 0], ["P", "2b", 0, 0.7171, 0.5], ["P", "4c", 0.2502, 0.2594, 0.7063]], "relaxed_in": "r²SCAN", "starting_structure": "a calculated one from the Open Quantum Materials Database"}, "values": {"host_band_gap_eV": 1.93, "stable_charges": [1, 0, -1], "transition_levels": [{"charges": "+1/0", "above_valence_band_eV": 1.17, "below_conduction_band_eV": 0.76}, {"charges": "0/-1", "above_valence_band_eV": 1.42, "below_conduction_band_eV": 0.51}]}, "ground_state": {"method": "r²SCAN", "program": "our DFT code", "energy_above_hull_meV_per_atom": 3, "magnetic_order": "none"}, "notes_on_the_results": {"notes": ["VASP then ran HSE06 on three of the defect's structures and on the perfect cell, with the atoms held. Those are the states that were stable in r²SCAN or might become so, and the hybrid hasn't tested any other charge. The valence-band top is the perfect cell's highest level, moved by r²SCAN's step from its k-point to the true top, and the gap of 1.9 eV is HSE06's by our DFT code.", "As the Fermi level rises through the gap, the defect's charge goes from +1 to 0, then −1. (+1/0) lies 1.17 eV above the valence-band top and 0.76 eV below the conduction-band bottom. (0/−1) lies 1.42 eV above the valence-band top and 0.51 eV below the conduction-band bottom.", "Counting from the valence-band top, the study from r²SCAN's energies, in the same gap, has (+1/0) at 0.98 eV; (0/−1) at 1.44 eV.", "At a charge of +1, it has 2 Si at 1.74 Å, where As had 2 Si at 2.35 Å and 2 Mg at 2.61 Å (of which 2 Mg are now 3.16 to 3.23 Å away), and lies 0.6 Å off the site. At a charge of 0, with one unpaired electron and 55% of the atoms' spin on one Si, it has 1 Si at 1.68 Å and 2 Mg at 2.06 to 2.10 Å, where As had 2 Si at 2.35 Å and 2 Mg at 2.61 Å (of which 1 Si is now 3.23 Å away), and lies 0.7 Å off the site. At a charge of −1, it has 1 Si at 1.66 Å and 2 Mg at 2.02 to 2.07 Å, where As had 2 Si at 2.35 Å and 2 Mg at 2.61 Å (of which 1 Si is now 3.16 Å away), and lies 0.9 Å off the site, and one Mg atom has moved 0.9 Å towards the defect's site."]}, "run_times": {"this_property": ["Our DFT code, r²SCAN single point (8 atoms, 60 k-points): 11 s on 4 vCPUs (AMD EPYC).", "Our DFT code, HSE06 single point with band energies (8 atoms, 60 k-points, bands at 4 k-points): 62 s on 16 vCPUs (AMD EPYC).", "Our DFT code, r²SCAN single point with band energies (8 atoms, 5×5×5 k-mesh, bands at 4 k-points): 10 s on 4 vCPUs (AMD EPYC).", "Our DFT code, r²SCAN DFPT Γ-point phonons, permittivity and Born charges with their ground state (8 atoms, 96 k-points, further k-points of its own for the field's response): 38 s on 16 vCPUs (AMD EPYC).", "pydefect, finite-size charge corrections, 10 runs: 2 to 3 s each on 4 vCPUs (AMD EPYC), summing to 24 s.", "Its runs, timed or not, include those on the perfect crystal, and the semilocal search for the defect's structures."]}}